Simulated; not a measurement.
{"formula": "Sc4Hf3TiN8", "space_group": "R-3m", "property": "band gap", "method": {"name": "HSE06, without phonons or spin–orbit coupling", "program": "dft", "known_error": "In our tests HSE06 closed several narrow gaps, of up to 0.3 eV, and an optical one of 0.75 eV. A zero can also be false where the real crystal has a lower symmetry."}, "notes": ["The calculation keeps the crystal's symmetry, so it could miss a gap that needs orbitals or charges to order, or atoms to pair."], "structure": {"cell": {"a": 6.321, "c": 15.545}, "sites": [["Sc", "3a", 0, 0, 0], ["Sc", "9e", 0.5, 0, 0], ["Hf", "9d", 0.5, 0, 0.5], ["Ti", "3b", 0, 0, 0.5], ["N", "6c", 0, 0, 0.2485], ["N", "18h", 0.1653, 0.8347, 0.5811]], "relaxed_in": "r²SCAN", "starting_structure": "a calculated one from the Alexandria database"}, "values": {"band_gap_eV": 0.0}, "ground_state": {"method": "r²SCAN", "program": "dft", "energy_above_hull_meV_per_atom": 16, "band_gap_eV": 0.0, "band_gap_with_spin_orbit_eV": 0.0, "magnetic_order": "none"}, "run_times": {"this_property": ["HSE06 single point with band energies (16 atoms, 108 k-points, bands at 7 k-points): 56 s on 16 vCPUs (AMD EPYC).", "HSE06 single point (16 atoms, 108 k-points): 26 s on 16 vCPUs (AMD EPYC).", "Together these used 22 vCPU-minutes."]}}